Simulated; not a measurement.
{"formula": "LaAsO4", "space_group": "I4_1/a", "property": "point defect", "of": {"defect": "Cl on O's site"}, "method": {"name": "HSE06 supercell at one k-point, with the atoms held where r²SCAN left them after a search in PBEsol, and corrected for its size", "program": "VASP 6.6.1, with our DFT code for the band gap and the permittivities, and pydefect 0.10.1 for the correction"}, "notes": ["Charges from +1 to −1 were calculated, in a supercell of 60 atoms whose images lie 10.1 Å apart. There, at one mean-value k-point, away from Γ, VASP relaxed ten defect structures with PBEsol, and then, with r²SCAN, the best at each charge that the defect held. A relaxation stops, often at its first step in the second functional, once it is predicted to gain under 4 meV more in the first or 8 meV in the second, and that gain is counted. One that runs out of steps may have up to 50 meV left. The size correction (after Kumagai and Oba) uses a static permittivity of 12.6 to 15.5 by axis.", "Only the nearest neighbours are listed, so longer bonds may be left out.", "The remaining notes are on the crystal's structure and ground state.", "A real form can lie above another if it is made at high pressure or temperature. DFT can also misrank two forms, as r²SCAN puts rutile above anatase, and hcp Co above bcc.", "The gap in r²SCAN is typically 20 to 30% too narrow, by our tests."], "caution": "Some of these results are doubtful; see the notes after them.", "values": {"host_band_gap_eV": 6.28, "stable_charges": [1, -1], "transition_levels": [{"charges": "+1/-1", "above_valence_band_eV": 4.14, "below_conduction_band_eV": 2.13}]}, "structure": {"origin_choice": 2, "cell": {"a": 5.189, "c": 11.881}, "sites": [["La", "4a", 0, 0.25, 0.125], ["As", "4b", 0, 0.25, 0.625], ["O", "16f", 0.129, 0.0061, 0.7014]], "relaxed_in": "r²SCAN", "starting_structure": "a calculated one from the Materials Project"}, "ground_state": {"method": "r²SCAN", "program": "our DFT code", "energy_above_hull_meV_per_atom": 8, "magnetic_order": "none"}, "notes_on_the_results": {"notes": ["VASP then ran HSE06 on three of the defect's structures and on the perfect cell, with the atoms held. Those are the states that were stable in r²SCAN or might become so, and the hybrid hasn't tested any other charge. The valence-band top is the perfect cell's highest level, moved by r²SCAN's step from its k-point to the true top, and the gap of 6.3 eV is HSE06's by our DFT code.", "As the Fermi level rises through the gap, the defect's charge goes from +1 to −1. (+1/−1) lies 4.14 eV above the valence-band top and 2.13 eV below the conduction-band bottom. It takes more than one electron at once (negative U), and there the charge 0 lies 0.32 eV higher.", "Counting from the valence-band top, the study from r²SCAN's energies, in the same gap, has (+1/−1) at 4.01 eV.", "At a charge of +1, it has 1 As at 2.37 Å, 2 La at 2.81 Å and 4 O at 2.82 to 2.89 Å, where O had 1 As at 1.70 Å, 2 La at 2.51 to 2.54 Å and 4 O at 2.72 to 2.84 Å, and one As atom has moved 0.9 Å away from the defect's site. At a charge of −1, it has 1 As at 2.42 Å, 2 La at 2.75 to 2.78 Å and 1 O at 2.86 Å, where O had 1 As at 1.70 Å, 2 La at 2.51 to 2.54 Å and 1 O at 2.84 Å, and one As atom has moved 0.9 Å away from the defect's site.", "Much of the conduction-band bottom lies on La, whose 4f levels r²SCAN misplaces, so the defect's levels are less sure than usual.", "HSE06 often makes so wide a gap too narrow, by a few tenths of an eV or, in the widest, by over 2 eV, so levels may lie further from one edge or both than is given, and one just inside the true gap may be missed.", "The remaining notes are on the crystal's structure and ground state.", "The crystal lies 8 meV per atom above another structure of this formula, one from the Materials Project in space group P2_1/c."], "on_the_method": {"known_error": "Twenty donors' levels were 0.13 eV from measured ones on average, but the eight deeper than 0.1 eV were 0.3 off and the worst 1.2."}}, "run_times": {"this_property": ["Our DFT code, r²SCAN single point (12 atoms, 75 k-points): 8 s on 4 vCPUs (Intel Xeon).", "Our DFT code, HSE06 single point with band energies (12 atoms, 32 k-points, bands at 4 k-points): 36 s on 16 vCPUs (Intel Xeon).", "Our DFT code, r²SCAN single point with band energies (12 atoms, 128 k-points, bands at 4 k-points): 7 s on 4 vCPUs (Intel Xeon).", "Our DFT code, r²SCAN DFPT Γ-point phonons, permittivity and Born charges with their ground state (12 atoms, 75 k-points, further k-points of its own for the field's response): 13 s on 16 vCPUs (AMD EPYC).", "pydefect, finite-size charge corrections, 11 runs: 2 to 3 s each on 4 vCPUs (AMD EPYC), summing to 27 s.", "Its runs, timed or not, include those on the perfect crystal, and the semilocal search for the defect's structures."]}}